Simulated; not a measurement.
{"formula": "Sr2Ru7O18", "space_group": "P-1", "property": "surface energy and work function", "of": {"face": "(0 0 1)", "terminations": ["O, with Ru at 0.52 Å beneath it as cut", "O, with Sr at 0.15 Å beneath it as cut"]}, "method": {"name": "r²SCAN on a slab", "program": "dft", "known_error": "In our r²SCAN tests on four faces of Fe and Ni, work functions were 0.25 to 1.0 eV too low, and Fe's mean surface energy matched measurement; other magnets' are untested."}, "notes": ["The slab was started in the crystal's magnetic order, and no other was tried at the face.", "The surface stress is rough: in our test on one face of a metal, it went from 0.8 to 1.9 N/m with the mesh and the thickness.", "The moments are sizes, for each element's outermost atoms, however deep those lie. Each is within a sphere whose radius is about 0.4 of its atom's shortest bond, so a change in that bond at the face changes the value by that alone.", "The cut parts a slightly buckled plane of atoms, and a face that ends in the whole plane can have very different values.", "The cut breaks 18.9 Sr–O (2.60 to 2.87 Å) and 7.1 Ru–O (1.92 to 1.98 Å) bonds per nm², for the two new faces together.", "The slab's two sides differ, so its energy and stress are their means, and any pair of numbers is in the order of the terminations.", "The slab is bare and stoichiometric. A learned potential (PET-OMat) chose its cut and starting positions, from which r²SCAN relaxed it, with its middle held. A reconstruction may have been missed, and no other thickness was tried.", "The remaining notes are on the crystal's structure and ground state.", "r²SCAN can choose the wrong magnetic order, or give one to a crystal that really has none."], "caution": "Some of these results are doubtful; see the notes after them.", "values": {"mean_surface_energy_J_per_m2": 0.95, "work_function_eV": [5.58, 4.86], "mean_tensile_surface_stress_averaged_over_directions_N_per_m": -0.6, "outer_atoms_move_out_from_slab_middle_A": [{"O": 0.76}, {"O": -0.08}], "moment_within_spheres_of_topmost_atoms_μB": [{"Ru": 0.34}, {"Ru": 0.97}], "their_moment_within_spheres_in_the_crystal_μB": [{"Ru": 0.93}, {"Ru": {"least": 0.71, "greatest": 1.06}}]}, "structure": {"cell": {"a": 6.665, "b": 7.048, "c": 7.538, "alpha": 92.39, "beta": 95.24, "gamma": 115.94}, "sites": [["Sr", "2i", 0.3148, 0.6826, 0.1046], ["Ru", "1a", 0, 0, 0], ["Ru", "2i", 0.1702, 0.3813, 0.6955], ["Ru", "2i", 0.2056, 0.8781, 0.6891], ["Ru", "2i", 0.387, 0.2803, 0.3831], ["O", "2i", 0.0637, 0.2723, 0.916], ["O", "2i", 0.0911, 0.7616, 0.4537], ["O", "2i", 0.0917, 0.1295, 0.2508], ["O", "2i", 0.1043, 0.6058, 0.7832], ["O", "2i", 0.2831, 0.1682, 0.6099], ["O", "2i", 0.287, 0.0111, 0.9305], ["O", "2i", 0.32, 0.5159, 0.4769], ["O", "2i", 0.4835, 0.5509, 0.8109], ["O", "2i", 0.4969, 0.0838, 0.3238]], "relaxed_in": "r²SCAN", "starting_structure": "a guess, made by putting other elements into another crystal's structure, and relaxing or resizing it with learned potentials", "slab": {"atoms": 108, "thickness_A": 15.0, "surface_cell": {"a": 7.28, "b": 11.63, "gamma": 86.4}}}, "ground_state": {"method": "r²SCAN", "program": "dft", "energy_above_hull_meV_per_atom": 15, "magnetic_order": "antiferromagnetic", "kind_of_order_is_decided_in_this_method": false}, "notes_on_the_results": {"notes": ["Relaxing moves O atoms by up to 1.8 Å, so the values are of a face that has rearranged, and may no longer end as it was cut.", "The remaining notes are on the crystal's structure and ground state.", "The magnetic order is undecided, since the lowest states are too close to rank with confidence.", "Against the structure on which the magnetic orders were first compared, the lowest one's relaxation strains the crystal by up to 1.9% and shifts atoms by up to 0.10 Å.", "Without a U, the gap in r²SCAN of a compound with moments on an open d shell can be several times too narrow.", "The ground state leaves out spin–orbit coupling, which is strong on Ru, and can change or remove the moments, and with them the order and any gap."]}, "run_times": {"this_property": ["The learned potential PET-OMat, first guess at the structure, which DFT may not use (54 atoms): 13 s on 4 vCPUs (Intel Xeon).", "The learned potential PET-OMat, screening and relaxations of candidate slabs, 6 runs: from 10 s (at most 96 atoms) to 8.4 min (at most 157 atoms, 7 faces) on 16 vCPUs (AMD EPYC), summing to 19 min.", "r²SCAN relaxation in a fixed cell, 3 runs (108 atoms, spin-polarised, cell with vacuum): from 17 min (20 k-points, 8 steps) to 53 min (20 k-points, 18 steps) on 16 vCPUs (Intel Xeon), summing to 92 min.", "r²SCAN single point, 6 runs (spin-polarised): from 6.4 min (54 atoms, 360 k-points) to 30 min (108 atoms, 40 k-points, cell with vacuum) on 16 vCPUs (Intel Xeon), summing to 93 min.", "r²SCAN single point with band energies (108 atoms, 36 k-points, bands at 14 k-points, spin-polarised, cell with vacuum): 21 min on 16 vCPUs (Intel Xeon).", "Together these used 60 vCPU-hours.", "These runs were for 3 cuts of its faces together."]}}